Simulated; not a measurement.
{"formula": "Ra2CdSb2", "space_group": "Ibam", "property": "electric field gradients and quadrupole couplings", "method": {"name": "r²SCAN+rVV10", "program": "dft", "known_error": "In our tests on 74 crystals, 83 quadrupole couplings of various elements lay typically 10% from the measured ones, and within 25% four times in five, though small ones can be far off."}, "notes": ["The gradients are for atoms at rest. Vzz is the tensor's principal value of largest size. A coupling is the size of eQVzz/h, for the isotope's tabulated quadrupole moment Q (Stone, IAEA, INDC(NDS)-0833, 2021).", "Spin–orbit coupling is left out, which can move the gradients at and beside Sb. In our tests it moved some heavy elements' by next to nothing, and Bi's in Bi₂Se₃ by over half.", "We haven't compared a gradient at Ra with measurement, so the known error doesn't cover it.", "The remaining notes are on the crystal's structure and ground state.", "Nearly all the compounds of Ra from which the hull is built are copies of like elements' compounds, so a missing competing phase is likelier than usual.", "Without spin–orbit coupling, a narrow gap in r²SCAN+rVV10 of a compound of Sb, Te, Hg or Tl can be too wide as well as too narrow.", "With spin–orbit coupling a gap in r²SCAN+rVV10 is usually too narrow, so it needn't be nearer the real one than the gap without."], "caution": "Some of these results are doubtful; see the notes after them.", "structure": {"cell": {"a": 7.516, "b": 14.709, "c": 7.26}, "sites": [["Ra", "8j", 0.1975, 0.3613, 0], ["Cd", "4a", 0, 0, 0.25], ["Sb", "8j", 0.212, 0.113, 0]], "relaxed_in": "r²SCAN+rVV10", "starting_structure": "a guess, made by putting other elements into another crystal's structure, with its cell estimated from like compounds, by learned potentials and a fit to DFT's volumes"}, "values": {"sites": {"Ra": {"Vzz_1e21_V_per_m2": -7.41, "asymmetry": 0.88}, "Cd": {"Vzz_1e21_V_per_m2": 0.74, "asymmetry": 0.22}, "Sb": {"Vzz_1e21_V_per_m2": -14.9, "asymmetry": 0.31, "Vzz_axis": "at 90° to its shortest bond (to Cd)", "isotope": "121Sb", "quadrupole_coupling_size_MHz": 196, "highest_NQR_line_MHz": 57.7}}}, "ground_state": {"method": "r²SCAN+rVV10", "program": "dft", "energy_above_hull_meV_per_atom": 0, "magnetic_order": "none"}, "notes_on_the_results": {"notes": ["By Löwdin's projections, Sb's p orbital along the axis of Vzz holds 1.44 electrons, and the two across it 1.34 each on average. These counts move charge from anions to cations, so they compare only between sites with like neighbours, and to about 0.03 electron. In our tests an imbalance of under 0.2 electron followed the gradient poorly.", "Where the asymmetry is near 1, Vzz's sign and axis say little."]}, "run_times": {"this_property": ["r²SCAN+rVV10 single point with electric field gradients (10 atoms, 96 k-points): 83 s on 4 vCPUs (Intel Xeon).", "r²SCAN+rVV10 single point (10 atoms, 96 k-points): 91 s on 4 vCPUs (Intel Xeon).", "Together these used 12 vCPU-minutes."]}}